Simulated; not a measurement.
{"formula": "CaAuP", "space_group": "Pnma", "property": "spin–orbit splittings at the band edges", "method": {"name": "r²SCAN with spin–orbit coupling", "program": "dft", "known_error": "In our tests on 11 semiconductors with no atom heavier than tellurium, r²SCAN's split-off energies were typically 5% under the measured ones (in Carrier and Wei, arXiv:cond-mat/0403409), while its gaps are usually too narrow, and its spin splittings have had only one test against measurement (Sakano et al., arXiv:1205.3005)."}, "notes": ["The bands, and so the gap, were made self-consistent with spin–orbit coupling, with no atom moved.", "The crystal has an inversion, which with time reversal keeps every level twofold, so no band's spins are split.", "Coordinates of k are in the reciprocal axes of the conventional cell."], "values": {"r²SCAN_gap_without_the_coupling_eV": 0.84, "r²SCAN_gap_with_the_coupling_eV": 0.76, "valence_top_at": "near k = (0, 0.15, 0.5)", "conduction_bottom_at": "near k = (0, 0, 0.21)", "valence_spin_splitting_meV": 0, "valence_spin_splitting_coefficient_α_eV_Å": 0, "conduction_spin_splitting_meV": 0, "conduction_spin_splitting_coefficient_α_eV_Å": 0}, "structure": {"cell": {"a": 7.733, "b": 5.695, "c": 6.249}, "sites": [["Ca", "4c", 0.1701, 0.25, 0.1316], ["Au", "4c", 0.0225, 0.25, 0.676], ["P", "4c", 0.3089, 0.25, 0.5508]], "relaxed_in": "r²SCAN", "starting_structure": "a calculated one from the Alexandria database"}, "ground_state": {"method": "r²SCAN", "program": "dft", "energy_above_hull_meV_per_atom": 104, "magnetic_order": "none"}, "notes_on_the_results": {"notes": ["Without the coupling, neither edge is a threefold level that lies clear of the other bands, so no split-off energy is given.", "The remaining notes are on the crystal's structure and ground state.", "The crystal lies 104 meV per atom above another structure of this formula, a measured one (COD 1510061) in space group P6_3/mmc.", "At its size, the gap in r²SCAN is typically 20 to 40% too narrow, by our tests, and can be under half the real one."]}, "run_times": {"this_property": ["r²SCAN+SOC single point with band energies (12 atoms, 72 k-points, with a search for the band edges over many further k-points): 14 s on 16 vCPUs (Intel Xeon)."]}}